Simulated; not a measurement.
{"formula": "Zn4Te3Se", "space_group": "P-43m", "property": "point defect", "of": {"defect": "Te on Se's site"}, "method": {"name": "r²SCAN+rVV10 supercell at one k-point, searched from several starting structures in PBEsol, corrected for its size, and set against HSE06's band edges", "program": "VASP 6.6.1, with our DFT code for the band edges and the permittivity, and pydefect 0.10.1 for the correction", "known_error": "This sort of defect wasn't checked systematically, but donors' levels deeper than 0.1 eV were 0.4 eV from measured ones on average, and anion vacancies' 0.6 eV; formation energies were 0.5 eV off for Schottky and Frenkel pairs, nearly all in halides, and a like calculation of neutral oxygen vacancies was 0.8 eV off."}, "notes": ["Charges from +2 to −2 were calculated, in a supercell of 48 atoms whose images lie 10.3 Å apart. There, at one mean-value k-point, away from Γ, VASP relaxed twelve defect structures with PBEsol, and then, with r²SCAN+rVV10, the best at each charge that the defect held. A relaxation stops, often at its first step in the second functional, once it is predicted to gain under 4 meV more in the first or 8 meV in the second, and that gain is counted. One that runs out of steps may have up to 50 meV left. The size correction (after Kumagai and Oba) uses a static permittivity of 10.2.", "An electron that might trap itself beside it wasn't sought. Only the nearest neighbours are listed, so longer bonds may be left out.", "The remaining notes are on the crystal's structure and ground state.", "The gap in r²SCAN+rVV10 is typically 20 to 30% too narrow, by our tests.", "With spin–orbit coupling a gap in r²SCAN+rVV10 is usually too narrow, so it needn't be nearer the real one than the gap without."], "caution": "Some of these results are doubtful; see the notes after them.", "values": {"host_band_gap_eV": 2.08, "stable_charges": [0], "transition_levels": [], "formation_energy_with_fermi_level_at_valence_band_top_eV": {"0": -0.12}, "formation_energy_with_fermi_level_in_mid_gap_eV": -0.12, "growth_for_these_energies": {"favours_the_defect": "most", "chemical_potentials_from_elements_at_0_K_eV": {"Te": 0.0, "Se": -0.59}, "in_equilibrium_with": ["the phases into which the crystal would decompose, in its place", "solid ZnTe from the Materials Project"]}}, "structure": {"cell": {"a": 5.974}, "sites": [["Zn", "4e", 0.2406, 0.2406, 0.2406], ["Te", "3c", 0, 0.5, 0.5], ["Se", "1a", 0, 0, 0]], "relaxed_in": "r²SCAN+rVV10", "starting_structure": "an ordered model of a disordered alloy, made by putting other elements into a structure from the Materials Project or the Crystallography Open Database and relaxing it with the learned potential PET-OMat"}, "ground_state": {"method": "r²SCAN+rVV10", "program": "our DFT code", "energy_above_hull_meV_per_atom": 18, "magnetic_order": "none"}, "notes_on_the_results": {"notes": ["Its formation energy is below zero at every Fermi level, so either the crystal takes up this defect in bulk, or a competing phase that would limit it isn't listed.", "Aligned by the mean electrostatic potential, HSE06's valence-band top lies 0.27 eV below r²SCAN+rVV10's, and its conduction-band bottom 0.24 eV above r²SCAN+rVV10's, whose gap is 1.58 eV with the supercell's settings. These values leave out spin–orbit coupling, which narrows the ground state's gap by 0.24 eV. Unless it is said below, a deep level stays put while those edges move, so its depth changes by that edge's shift.", "The defect is neutral at every Fermi level, with no level in the gap.", "At a charge of 0, it has 4 Zn at 2.63 Å, where Se had 4 Zn at 2.49 Å.", "These energies put the crystal 18 meV per atom above its competing phases of other formulas, which is within the functional's error, so it is taken as level with them, which narrows the chemical potentials' range or fixes them."]}, "run_times": {"this_property": ["Our DFT code, r²SCAN single point, 2 runs (8 atoms): 5 s (54 k-points) and 8 s (256 k-points) on 4 vCPUs (AMD EPYC 9R45).", "Our DFT code, r²SCAN single point with band energies, 3 runs (8 atoms): from 6 s (5×5×5 k-mesh, bands at 4 k-points) to 14 s (54 k-points, bands at 19 k-points) on 4 vCPUs, summing to 33 s.", "Our DFT code, HSE06 single point with band energies (8 atoms, 54 k-points, bands at 1 k-point): 15 s on 16 vCPUs (AMD EPYC).", "Our DFT code, r²SCAN DFPT Γ-point phonons, permittivity and Born charges with their ground state (8 atoms, 5×5×5 k-mesh, 5×5×5 k-mesh for the density and further k-points of its own for the field's response): 30 s on 16 vCPUs (AMD EPYC).", "pydefect, finite-size charge corrections, 11 runs: 2 to 3 s each on 4 vCPUs (Intel Xeon), summing to 25 s.", "Its runs, timed or not, include those on the perfect crystal, and any on an element, but not those behind its hull of competing phases."]}}